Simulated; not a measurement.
{"formula": "Rb8Ga5H15", "space_group": "Fd-3", "property": "phonon spectrum", "method": {"name": "harmonic phonons by finite displacements in r²SCAN", "program": "The DFT code for the forces and phonopy 4.13 for the interpolation, with our own scripts for the force constants and sums", "known_error": "In our tests of r²SCAN on insulators without moments, the highest optical frequency at Γ, without any longitudinal shift, was typically 1.3% from the measured one (91 crystals) and the entropy at 298 K 1.2% (62), with nine in ten within about 6 and 4%, but one soft polar mode was 30% too low."}, "notes": ["The LO–TO splitting is from Born charges and ε∞ found by perturbation theory with r²SCAN.", "The sums over the modes are given whether or not the crystal survives to each temperature, and leave out anharmonicity and thermal expansion.", "An instability between the calculated wavevectors could be missed, as could a weak one to a uniform strain.", "The Debye temperature is that of a Debye spectrum with the same mean frequency, and can lie far from the usual one, which rests on the sound waves.", "The dispersion's lines are in the reciprocal axes of the conventional cell, and run from Γ up to the wave that doubles the primitive cell. A point with * is interpolated, which is least sure for the lowest branches, and can make a real mode imaginary. At ζ = 0 the longitudinal modes have their shift for that direction. Only the lowest and the highest modes are listed, and … stands for the rest.", "The remaining notes are on the crystal's structure and ground state.", "The gap in r²SCAN is typically 20 to 30% too narrow, by our tests."], "caution": "Some of these results are doubtful; see the notes after them.", "values": {"has_imaginary_modes": null, "highest_frequency_cm-1": 1671, "optical_frequencies_at_gamma_cm-1": [27, 27, 27, 38, 38, 38, 40, 40, 40, 42, 42, 42, 42, 42, 48, 48, 48, 51, 51, 51, 52, 52, 52, 56, 56, 56, 58, 58, 58, 58, 58, 62, 62, 62, 62, 62, 65, 65, 65, 72, 72, 72, 73, 74, 74, 74, 74, 74, 74, 82, 82, 82, 83, 83, 83, 85, 85, 86, 90, 93, 93, 95, 95, 95, 103, 103, 103, 151, 159, 187, 187, 187, 203, 203, 203, 219, 227, 246, 246, 246, 249, 249, 249, 411, 411, 411, 416, 416, 416, 422, 422, 422, 446, 446, 460, 460, 460, 464, 464, 464, 464, 464, 479, 479, 479, 503, 503, 503, 541, 541, 608, 641, 641, 641, 676, 676, 676, 753, 753, 753, 763, 763, 763, 799, 799, 799, 803, 803, 803, 809, 809, 809, 809, 809, 812, 813, 816, 816, 817, 817, 817, 1596, 1596, 1596, 1600, 1600, 1600, 1601, 1601, 1601, 1610, 1610, 1617, 1617, 1617, 1624, 1624, 1624, 1631, 1631, 1634, 1634, 1634, 1668, 1671], "dispersion_cm-1": {"(ζ, 0, 0)": {"ζ = 0": [0, 0, 0, 27, 27, 30, 38, 38, 40, 40, 40, 40, 42, 42, 42, 42, 42, 48, 48, 49, 51, 51, 51, 52, 52, 52, 56, 56, 58, 58, 58, 58, 58, "…", 1631, 1631, 1634, 1634, 1634, 1652, 1668, 1671], "ζ = 1/2*": [14, 16, 27, 27, 31, 33, 34, 34, 38, 39, 40, 40, 41, 41, 42, "…", 1639, 1643, 1650, 1663, 1668], "ζ = 1*": [24, 24, 31, 31, 33, 33, 34, 34, 36, 36, 41, 41, 41, 41, 43, 43, 46, 46, 50, 50, 51, 51, 51, 51, 52, 52, 54, 54, 56, 56, "…", 1622, 1622, 1623, 1623, 1642, 1642, 1652, 1652, 1658, 1658]}, "(ζ, ζ, 0)": {"ζ = 0": [0, 0, 0, 27, 27, 30, 38, 38, 40, 40, 40, 40, 42, 42, 42, 42, 42, 48, 48, 49, 51, 51, 51, 52, 52, 52, 56, 56, 58, 58, 58, 58, 58, "…", 1631, 1631, 1634, 1634, 1634, 1652, 1668, 1671], "ζ = 1/2*": [18, 22, 28, 30, 31, 32, 34, 36, 38, 38, 38, 41, 41, 42, 43, "…", 1640, 1646, 1656, 1660, 1665], "ζ = 1*": [24, 24, 31, 31, 33, 33, 34, 34, 36, 36, 41, 41, 41, 41, 43, 43, 46, 46, 50, 50, 51, 51, 51, 51, 52, 52, 54, 54, 56, 56, "…", 1622, 1622, 1623, 1623, 1642, 1642, 1652, 1652, 1658, 1658]}, "(ζ, ζ, ζ)": {"ζ = 0": [0, 0, 0, 27, 27, 30, 38, 38, 40, 40, 40, 40, 42, 42, 42, 42, 42, 48, 48, 49, 51, 51, 51, 52, 52, 52, 56, 56, 58, 58, 58, 58, 58, "…", 1631, 1631, 1634, 1634, 1634, 1652, 1668, 1671], "ζ = 1/4*": [13, 13, 25, 28, 28, 33, 35, 35, 36, 40, 40, 41, 41, 42, 43, 44, 44, 46, 46, 47, 50, 50, 53, "…", 1633, 1637, 1637, 1656, 1665, 1669], "ζ = 1/2*": [23, 23, 23, 23, 32, 34, 34, 37, 37, 37, 41, 43, 43, 43, 43, 43, 43, 46, 48, 48, 50, 50, 51, 51, 52, 52, "…", 1638, 1639, 1639, 1659, 1662, 1664]}}, "density_of_states": {"bin_width_cm-1": 100, "percent_of_modes": [39, 7, 5, 0, 13, 4, 4, 5, 9, 0, 0, 0, 0, 0, 0, 3, 12]}, "mean_frequency_cm-1": 493, "mean_frequency_by_element_cm-1": {"Rb": 61, "Ga": 142, "H": 841}, "debye_temperature_of_the_mean_frequency_K": 946, "widest_gap_cm-1": 770, "branch_groups": [{"branches": 70, "range_cm-1": [0, 106], "kinetic_energy_percent": {"Rb": 68, "Ga": 29}}, {"branches": 2, "range_cm-1": [145, 159], "kinetic_energy_percent": {"Ga": 75, "H": 23}}, {"branches": 6, "range_cm-1": [187, 203], "kinetic_energy_percent": {"H": 75, "Ga": 19}}, {"branches": 2, "range_cm-1": [219, 228], "kinetic_energy_percent": {"H": 74, "Ga": 22}}, {"branches": 6, "range_cm-1": [245, 249], "kinetic_energy_percent": {"Ga": 84, "H": 15}}, {"branches": 28, "range_cm-1": [411, 608], "kinetic_energy_percent": {"H": 96}}, {"branches": 6, "range_cm-1": [641, 703], "kinetic_energy_percent": {"H": 100}}, {"branches": 24, "range_cm-1": [753, 826], "kinetic_energy_percent": {"H": 99}}, {"branches": 24, "range_cm-1": [1596, 1671], "kinetic_energy_percent": {"H": 99}}], "zero_point_energy_meV_per_atom": 91.7, "vibrational_free_energy_meV_per_atom": {"50 K": 90, "100 K": 85, "200 K": 67, "298 K": 41, "600 K": -69, "1000 K": -266}, "vibrational_entropy_J_per_K_mol_atoms": {"50 K": 6.4, "100 K": 13.1, "200 K": 21.8, "298 K": 28.1, "600 K": 41.4, "1000 K": 52.7}, "isochoric_heat_capacity_J_per_K_mol_atoms": {"50 K": 8.1, "100 K": 11.1, "200 K": 14.5, "298 K": 16.9, "600 K": 21.0, "1000 K": 23.1}, "isochoric_specific_heat_at_298_K_J_per_g_K": 0.452, "mean_on_site_force_constant_N_per_m": {"Rb": 24, "Ga": 201, "H": 57}, "rms_displacement_along_one_axis_at_298_K_Å": null, "rms_displacement_along_one_axis_at_0_K_Å": null}, "structure": {"origin_choice": 2, "cell": {"a": 16.66}, "sites": [["Rb", "16c", 0, 0, 0], ["Rb", "48f", 0.4514, 0.125, 0.125], ["Ga", "8a", 0.125, 0.125, 0.125], ["Ga", "32e", 0.2101, 0.2101, 0.2101], ["H", "8b", 0.625, 0.625, 0.625], ["H", "16d", 0.5, 0.5, 0.5], ["H", "96g", 0.0286, 0.0688, 0.3031]], "relaxed_in": "r²SCAN", "starting_structure": "a measured one, of the deuterated compound, from the Crystallography Open Database"}, "ground_state": {"method": "r²SCAN", "program": "dft", "energy_above_hull_meV_per_atom": 9, "magnetic_order": "none"}, "notes_on_the_results": {"notes": ["The force constants are from frozen waves at Γ alone, on a superlattice that is at least 11 Å across.", "The optical frequencies at Γ are without the shift of the longitudinal modes, which takes none above the highest.", "No wave that doubles the cell was calculated.", "A mode at Γ or on the zone's boundary is too soft, beside the calculation's noise, to be sure of its frequency or that it's real, so the displacements are unsettled and may be far off, and the sums at 50 to 200 K are less sure than the rest."]}, "run_times": {"this_property": ["r²SCAN single point (56 atoms, 16 k-points): 31 s on 4 vCPUs (AMD EPYC).", "r²SCAN single point, 18 runs (56 atoms, 16 k-points): 19 to 30 s each on 16 vCPUs (AMD EPYC), summing to 7.0 min.", "r²SCAN DFPT permittivity and Born charges with their ground state (56 atoms, 2×2×2 k-mesh, further k-points of its own for the field's response): 22 s on 16 vCPUs (AMD EPYC).", "phonopy, phonon spectrum and thermal properties from given force constants (56 atoms): 9 s on 4 vCPUs (AMD EPYC).", "phonopy, phonon density of states from given force constants (56 atoms): 4 s on 4 vCPUs (AMD EPYC).", "phonopy, phonon dispersion from given force constants (56 atoms): 3 s on 4 vCPUs (AMD EPYC).", "Together these used 2.0 vCPU-hours."]}}